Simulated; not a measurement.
{"formula": "Mg3(PO4)2·8H2O", "space_group": "C2/c", "property": "Bader charges", "method": {"name": "r²SCAN+rVV10, with Bader's analysis of the density", "program": "our DFT code", "known_error": "In our tests on over 100 crystals, our DFT code's and VASP's mean charges of an element differed by 0.01 e in the median, and by about 0.3 e at most, in perchlorates, where our DFT code's match a calculation with all the electrons."}, "notes": ["Sites are numbered by element in the order of the structure's list, and are given only where an element's atoms differ by 0.05 e or more.", "A Bader charge is not an oxidation state: in a salt it's usually smaller, and in an alloy it also counts how the atoms share the space.", "Our own script averages the atoms' charges, and gives any maximum of the density on a bond between two like atoms of a non-metal or metalloid to those atoms.", "The remaining notes are on the crystal's structure and ground state.", "The gap in r²SCAN+rVV10 is typically 20 to 30% too narrow, by our tests."], "values": {"mean_charges_e": {"Mg": 1.78, "H": 0.64, "P": 3.87, "O": -1.45}, "charges_of_unlike_sites_e": {"O1": -1.58, "O2": -1.58, "O3": -1.3, "O4": -1.32, "O5": -1.63, "O6": -1.32, "O7": -1.32, "O8": -1.58}, "mean_basin_volumes_Å3": {"Mg": 4.6, "H": 1.7, "P": 2.7, "O": 15.7}}, "structure": {"cell": {"a": 4.634, "b": 27.242, "c": 9.873, "beta": 102.24}, "sites": [["Mg", "4e", 0, 0.0765, 0.25], ["Mg", "4e", 0, 0.1851, 0.25], ["Mg", "4e", 0, 0.3712, 0.25], ["H", "8f", 0.0089, 0.0894, 0.623], ["H", "8f", 0.0127, 0.1693, 0.6248], ["H", "8f", 0.1332, 0.4621, 0.8768], ["H", "8f", 0.1434, 0.2734, 0.8784], ["H", "8f", 0.1911, 0.0105, 0.649], ["H", "8f", 0.2318, 0.308, 0.4374], ["H", "8f", 0.2423, 0.2676, 0.2116], ["H", "8f", 0.2384, 0.4247, 0.4529], ["P", "8f", 0.0725, 0.3682, 0.9356], ["O", "8f", 0.1141, 0.3212, 0.5944], ["O", "8f", 0.1172, 0.4153, 0.5951], ["O", "8f", 0.1806, 0.2398, 0.1498], ["O", "8f", 0.1837, 0.0253, 0.1452], ["O", "8f", 0.1801, 0.1313, 0.1461], ["O", "8f", 0.2104, 0.0754, 0.6409], ["O", "8f", 0.2107, 0.1847, 0.6515], ["O", "8f", 0.2185, 0.3691, 0.0932]], "relaxed_in": "r²SCAN+rVV10", "starting_structure": "a calculated one from the Materials Project"}, "ground_state": {"method": "r²SCAN+rVV10", "program": "our DFT code", "energy_above_hull_meV_per_atom": 0, "magnetic_order": "none"}, "notes_on_the_results": {"notes": ["The basins leave out 2% of the cell, where the density is under 0.001 electrons per bohr³."]}, "run_times": {"this_property": ["Our DFT code, r²SCAN+rVV10 single point with Bader charges (74 atoms, 80 k-points): 53 s on 16 vCPUs (AMD EPYC)."]}}